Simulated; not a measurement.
{"formula": "HfCoZnAl", "space_group": "F-43m", "property": "band gap", "method": {"name": "HSE06, without phonons or spin–orbit coupling", "program": "dft", "known_error": "In our tests HSE06 closed several narrow gaps, of up to 0.3 eV, and an optical one of 0.75 eV. A zero can also be false where the real crystal has a lower symmetry."}, "notes": ["The remaining notes are on the crystal's structure and ground state.", "r²SCAN puts the magnetic metals Cr, Fe and Co too low in energy beside many of their compounds, so one that has been made can seem unstable, most of all where that element is among its competing phases.", "r²SCAN can give a metal moments that are too large, or that the real one lacks, and can choose the wrong order."], "caution": "The crystal's structure or ground state is in some doubt; see the notes after the results.", "structure": {"cell": {"a": 6.16}, "sites": [["Hf", "4a", 0, 0, 0], ["Co", "4c", 0.25, 0.25, 0.25], ["Zn", "4d", 0.75, 0.75, 0.75], ["Al", "4b", 0.5, 0.5, 0.5]], "relaxed_in": "r²SCAN", "starting_structure": "a calculated one from the Open Quantum Materials Database"}, "values": {"band_gap_eV": 0.0}, "ground_state": {"method": "r²SCAN", "program": "dft", "energy_above_hull_meV_per_atom": 110, "band_gap_eV": 0.0, "band_gap_with_spin_orbit_eV": 0.0, "magnetic_order": "antiferromagnetic"}, "notes_on_the_results": {"notes": ["The remaining notes are on the crystal's structure and ground state.", "In its magnetic order, a distortion strains the crystal by up to 0.3% and shifts atoms by up to 0.01 Å, which is averaged out in the structure that is given."]}, "run_times": {"this_property": ["HSE06 single point with band energies (8 atoms, 108 k-points, bands at 6 k-points, spin-polarised): 41 s on 16 vCPUs (AMD EPYC).", "HSE06 single point (8 atoms, 108 k-points, spin-polarised): 16 s on 16 vCPUs (AMD EPYC).", "Together these used 15 vCPU-minutes."]}}